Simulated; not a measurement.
{"series": "A molecule breaks one of a surface atom's bonds (the etchant: HF; the surface: β-Si₃N₄(0001) with 6.0 NH₂ and 6.0 NH per nm²; the site: 1; the bond: to *N (a back bond); the atom's end groups: F₃; the atom's bonds to the solid: 1; the earlier steps: 2 × HF; the reacting element: Hf)", "what_changes": "the proton's relay", "about": "These values are gathered from the members' own records, and the series may have further members that aren't given here. A pair of members is compared in the methods that have both. The methods disagree on it if two put it in opposite orders, each by more than any stated margin, and it's otherwise too close to tell if one is within that margin. Signs are counted likewise. A percentage is null where the mean size is within the margin. Agreement between methods doesn't show that they're right.", "quantities": [{"quantity": "the reaction energy, in eV", "methods_and_checks": [{"for": ["H₂O"], "about": "Plane-wave PAW DFT on slabs in VASP 6.6.1, with no zero-point terms. A learned potential proposed the structures, r²SCAN+rVV10 converged them, and any other method is a single point on those. Where 17 saddles from the same search were set against experiments, mostly for small molecules on silicon and metals, r²SCAN+rVV10's energy from the gas was off by 0.38 eV on average (70% of their mean size), and too low in 16. Against seven measured activation energies of eliminations from silanes, halodisilanes and germanes in the gas, r²SCAN+rVV10 with zero-point terms was off by 0.18 eV on average (8%), and missed our mark on the changes between like reactions (0.28 eV off, or about 100% of their mean size). On those molecules ωB97M-V (7%) and CCSD(T) (5%) met our marks. The highest step of one atom's removal didn't predict the measured activation energies of eight whole etches of Si and SiO₂, and missed our mark. Three of those, all by halogens or their atoms, had a stage for which no path to a stable product was found, and the other five were off by 0.8 eV on average (about 80%). These checks, and any counts of repeated searches, are from calculations in our DFT code, another code. The quickest 26 of 28 steps that were searched afresh in both codes had the same sort of outcome, though in one a search found only a part of the path. Their r²SCAN+rVV10 barriers and other energies differed by a mean 0.018 eV (under 2%), and by at most 0.05 eV but for two reaction energies (0.13 and 0.28 eV), whose searches probably found different products. The other 2 weren't compared. RPBE has no dispersion term, so can put a state that dispersion binds, as it does a large adsorbed molecule, far too high. The methods' agreement is therefore also counted without it. A value “on a cluster” is a hybrid's on the slab, corrected to the named method on a cluster that is cut from it, and so isn't independent of that hybrid's. A relay comes back unchanged, so it can't change this energy. Any differences here only show which forms of the surface and the product each case's search found."}, {"for": ["none"], "about": "Plane-wave PAW DFT on slabs in VASP 6.6.1, with no zero-point terms. A learned potential proposed the structures, r²SCAN+rVV10 converged them, and any other method is a single point on those. Where 17 saddles from the same search were set against experiments, mostly for small molecules on silicon and metals, r²SCAN+rVV10's energy from the gas was off by 0.38 eV on average (70% of their mean size), and too low in 16. Against seven measured activation energies of eliminations from silanes, halodisilanes and germanes in the gas, r²SCAN+rVV10 with zero-point terms was off by 0.18 eV on average (8%), and missed our mark on the changes between like reactions (0.28 eV off, or about 100% of their mean size). On those molecules ωB97M-V (7%) and CCSD(T) (5%) met our marks. The highest step of one atom's removal didn't predict the measured activation energies of eight whole etches of Si and SiO₂, and missed our mark. Three of those, all by halogens or their atoms, had a stage for which no path to a stable product was found, and the other five were off by 0.8 eV on average (about 80%). These checks, and any counts of repeated searches, are from calculations in our DFT code, another code. The quickest 26 of 28 steps that were searched afresh in both codes had the same sort of outcome, though in one a search found only a part of the path. Their r²SCAN+rVV10 barriers and other energies differed by a mean 0.018 eV (under 2%), and by at most 0.05 eV but for two reaction energies (0.13 and 0.28 eV), whose searches probably found different products. The other 2 weren't compared. RPBE has no dispersion term, so can put a state that dispersion binds, as it does a large adsorbed molecule, far too high. The methods' agreement is therefore also counted without it. A relay comes back unchanged, so it can't change this energy. Any differences here only show which forms of the surface and the product each case's search found."}], "members": [{"member": "H₂O", "note": "Its own record lists a doubt.", "r²SCAN+rVV10": 0.54, "HSE06-D3(BJ)": 0.66, "rev-vdW-DF2": 0.33, "RPBE": -0.54, "ωB97M-V on a cluster": 0.7}, {"member": "none", "note": "Its own record lists a doubt.", "r²SCAN+rVV10": 0.54, "HSE06-D3(BJ)": 0.67, "rev-vdW-DF2": 0.33, "RPBE": -0.53}], "agreement": {"margin": 0.03, "all methods but RPBE and ωB97M-V on a cluster": {"on_each_member's_sign": {"agree": 2, "disagree": 0}, "on_each_pair's_order": {"agree": 0, "disagree": 0, "too_close_to_tell": 1}}, "all methods": {"on_each_member's_sign": {"agree": 0, "disagree": 2}, "on_each_pair's_order": {"agree": 0, "disagree": 0, "too_close_to_tell": 1}}, "HSE06-D3(BJ) against r²SCAN+rVV10": {"on_each_member's_sign": {"agree": 2, "disagree": 0}, "on_each_pair's_order": {"agree": 0, "disagree": 0, "too_close_to_tell": 1}, "mean_difference": 0.125, "mean_absolute_difference_as_percent_of_the_mean_size": 23.1, "mean_absolute_difference_in_changes_between_members_as_percent_of_their_mean_size": null}, "rev-vdW-DF2 against r²SCAN+rVV10": {"on_each_member's_sign": {"agree": 2, "disagree": 0}, "on_each_pair's_order": {"agree": 0, "disagree": 0, "too_close_to_tell": 1}, "mean_difference": -0.21, "mean_absolute_difference_as_percent_of_the_mean_size": 38.9, "mean_absolute_difference_in_changes_between_members_as_percent_of_their_mean_size": null}, "RPBE against r²SCAN+rVV10": {"on_each_member's_sign": {"agree": 0, "disagree": 2}, "on_each_pair's_order": {"agree": 0, "disagree": 0, "too_close_to_tell": 1}, "mean_difference": -1.08, "mean_absolute_difference_as_percent_of_the_mean_size": 199.1, "mean_absolute_difference_in_changes_between_members_as_percent_of_their_mean_size": null}}}]}